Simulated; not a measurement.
{"formula": "CaBe2As2", "space_group": "P-3m1", "property": "Seebeck coefficient against doping and temperature", "of": {"carriers": "holes"}, "method": {"name": "Boltzmann equation at a constant relaxation time, on r²SCAN's bands with spin–orbit coupling", "program": "The DFT code and BoltzTraP2 26.3.1", "known_error": "In our tests on 18 doped crystals with gaps under 1 eV in r²SCAN, it missed 76 measured coefficients by 24 μV/K in the median, and nine in ten by under 100."}, "notes": ["BoltzTraP2 interpolated the bands from 689 k-points that symmetry leaves distinct, and misses further points near the edges by about 1 meV.", "Each mass is that of one parabolic band with as many holes and the same conductivity or Seebeck coefficient. Those are of the holes alone, and count the undoped crystal's own among them.", "The values without an axis are for grains of all orientations side by side.", "While one sign of carrier conducts, the coefficient depends on how the relaxation time changes with energy, and not on its length. The second set of values has scattering in proportion to the density of states, which in doped crystals missed measurements by more, nearly always falling short, and sometimes had the wrong sign.", "Doping only moves the Fermi level in the static crystal's bands, which is crude at 10²¹ per cm³. Phonon drag and polarons are left out, and whether the crystal can be so doped or so heated isn't calculated."], "caution": "Some of these results are doubtful; see the notes after them.", "structure": {"cell": {"a": 3.873, "c": 6.788}, "sites": [["Ca", "1a", 0, 0, 0], ["Be", "2d", "1/3", "2/3", 0.3766], ["As", "2d", "1/3", "2/3", 0.7193]], "relaxed_in": "r²SCAN", "starting_structure": "a calculated one from the Materials Project"}, "values": {"net_doping_per_cm3": [1e+18, 1e+19, 1e+20, 1e+21], "seebeck_coefficient_microvolt_per_K": {"300 K": [333, 160, 73, null], "600 K": [460, 273, 132, null], "900 K": [372, 346, 181, null]}, "seebeck_coefficient_with_scattering_by_density_of_states_microvolt_per_K": {"300 K": [260, 93, 26, null], "600 K": [365, 179, 58, null], "900 K": [409, 244, 93, null]}, "seebeck_coefficient_by_axis_microvolt_per_K": {"a": {"300 K": [330, 157, 72, null], "600 K": [457, 270, 131, null], "900 K": [336, 342, 179, null]}, "c": {"300 K": [346, 173, 73, null], "600 K": [474, 285, 136, null], "900 K": [518, 358, 187, null]}}, "conductivity_over_relaxation_time_1e18_per_ohm_m_s": {"300 K": [0.095, 0.87, 6.9, null], "600 K": [0.079, 0.77, 6.7, null], "900 K": [0.093, 0.7, 6.4, null]}, "conductivity_over_relaxation_time_by_axis_1e18_per_ohm_m_s": {"a": {"300 K": [0.12, 1.0, 8.0, null], "600 K": [0.094, 0.91, 7.8, null], "900 K": [0.11, 0.82, 7.4, null]}, "c": {"300 K": [0.053, 0.51, 4.7, null], "600 K": [0.049, 0.49, 4.6, null], "900 K": [0.055, 0.46, 4.4, null]}}, "undoped_seebeck_coefficient_microvolt_per_K": {"600 K": -1, "900 K": -34}, "undoped_seebeck_coefficient_with_scattering_by_density_of_states_microvolt_per_K": {"600 K": 653, "900 K": 417}, "undoped_seebeck_coefficient_by_axis_microvolt_per_K": {"a": {"600 K": -99, "900 K": -112}, "c": {"600 K": 670, "900 K": 489}}, "undoped_conductivity_over_relaxation_time_1e18_per_ohm_m_s": {"600 K": 0.002, "900 K": 0.059}, "undoped_conductivity_over_relaxation_time_by_axis_1e18_per_ohm_m_s": {"a": {"600 K": 0.0026, "900 K": 0.077}, "c": {"600 K": 0.00075, "900 K": 0.023}}, "undoped_carriers_of_each_sign_per_cm3": {"600 K": 1.4e+16, "900 K": 4.5e+17}, "fermi_level_below_the_valence_band_top_eV": {"300 K": [-0.03, 0.04, 0.19, null], "600 K": [-0.13, -0.01, 0.17, null], "900 K": [-0.25, -0.08, 0.14, null]}, "conductivity_mass_in_electron_masses": {"300 K": [0.3, 0.32, 0.41, null], "600 K": [0.36, 0.37, 0.42, null], "900 K": [0.4, 0.4, 0.44, null]}, "seebeck_mass_in_electron_masses": {"300 K": [0.28, 0.31, 0.54, null], "600 K": [0.39, 0.41, 0.55, null], "900 K": [0.48, 0.5, 0.58, null]}, "highest_power_factor_over_relaxation_time_1e10_W_per_m_K2_s": {"300 K": 3.8, "600 K": 13, "900 K": 25}, "doping_at_that_power_factor_per_cm3": {"300 K": 2e+20, "600 K": 2e+20, "900 K": 3e+20}, "seebeck_coefficient_at_that_power_factor_microvolt_per_K": {"300 K": 60, "600 K": 97, "900 K": 112}, "with_a_coefficient_of_at_least_100_microvolt_per_K": {"highest_power_factor_over_relaxation_time_1e10_W_per_m_K2_s": {"300 K": 2.7, "600 K": 13}, "doping_at_that_power_factor_per_cm3": {"300 K": 4e+19, "600 K": 2e+20}, "seebeck_coefficient_at_that_power_factor_microvolt_per_K": {"300 K": 100, "600 K": 100}}, "gap_of_these_bands_eV": 0.87}, "ground_state": {"method": "r²SCAN", "program": "dft", "energy_above_hull_meV_per_atom": 0, "magnetic_order": "none"}, "notes_on_the_results": {"notes": ["The undoped crystal's own electrons and holes change the coefficient by 10 μV/K or more up to 10¹⁸ per cm³ at 900 K, and the second set's often at heavier doping and lower temperature too. Those values hang on the gap, and on giving electrons and holes the same relaxation time. r²SCAN usually makes a gap too narrow. HSE06 gives these bands a gap of 1.14 eV.", "The bands have a gap of 0.87 eV, against a gap of 0.97 eV without spin–orbit coupling.", "Within 0.3 eV of their top, the valence bands have maxima at Γ (one valley) and at Γ (one valley, 0.15 eV lower).", "The undoped values hang on the gap, and the coefficient above all on the assumption that electrons and holes have the same relaxation time. At 600 and 900 K the two sets disagree even in its sign, so the bands alone don't settle it. At 600 K they hold only for a perfect crystal, since a real one's defects can outnumber so few carriers. At 300 K the gap is too wide for the sums to give them.", "A null Seebeck coefficient at one doping is where the Fermi level would lie over 0.5 eV beyond the gap, which wasn't calculated.", "The highest power factor is sought among the dopings of 10¹⁷ to 10²¹ per cm³ that give the coefficient the carriers' own sign, and leave the Fermi level within 0.5 eV of the gap. At 300 and 600 K its coefficient is under 100 μV/K in size, so the carriers' own conduction of heat would leave a poor thermoelectric.", "The remaining notes are on the crystal's structure and ground state.", "At its size, the gap in r²SCAN is typically 20 to 40% too narrow, by our tests, and can be under half the real one."]}, "run_times": {"this_property": ["r²SCAN+SOC single point with band energies, 4 runs (5 atoms, 243 k-points): from 8 s (bands at 54 k-points) to 16 s (bands at 259 k-points) on 16 vCPUs (Intel Xeon), summing to 44 s.", "BoltzTraP2, band interpolation and Boltzmann transport (5 atoms, 5 bands, 689 irreducible k-points): 31 s on 4 vCPUs (AMD EPYC).", "BoltzTraP2, band interpolation and search for valleys (5 atoms, 5 bands, 689 irreducible k-points): 28 s on 4 vCPUs (AMD EPYC).", "Together these used 16 vCPU-minutes."]}}